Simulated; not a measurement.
{"formula": "Ba2InO3F", "space_group": "P4/nmm", "property": "point defect", "of": {"defect": "Ba on In's site"}, "method": {"name": "HSE06 supercell at one k-point, with the atoms held where r²SCAN left them after a search in PBEsol, and corrected for its size", "program": "VASP 6.6.1, with our DFT code for the band gap and the permittivities, and pydefect 0.10.1 for the correction", "known_error": "This sort of defect wasn't checked systematically, but donors' levels deeper than 0.1 eV were 0.3 eV from measured ones on average, and anion vacancies' 0.5 eV; it binds localised holes less deeply than our study in r²SCAN, by up to 2 eV in the widest gaps."}, "notes": ["Charges from +1 to −1 were calculated, in a supercell of 112 atoms whose images lie 11.8 Å apart. There, at one mean-value k-point, away from Γ, VASP relaxed ten defect structures with PBEsol, and then, with r²SCAN, the best at each charge that the defect held. A relaxation stops, often at its first step in the second functional, once it is predicted to gain under 4 meV more in the first or 8 meV in the second, and that gain is counted. One that runs out of steps may have up to 50 meV left. The size correction (after Kumagai and Oba) uses a static permittivity of 15 to 23 by axis.", "Only the nearest neighbours are listed, so longer bonds may be left out.", "The remaining notes are on the crystal's structure and ground state.", "The gap in r²SCAN is typically 20 to 30% too narrow, by our tests."], "caution": "Some of these results are doubtful; see the notes after them.", "values": {"host_band_gap_eV": 3.62, "stable_charges": [0, -1], "further_charges_may_be_stable": true, "transition_levels": [{"charges": "0/-1", "above_valence_band_eV": null, "below_conduction_band_eV": null}]}, "structure": {"origin_choice": 2, "cell": {"a": 4.178, "c": 13.923}, "sites": [["Ba", "2c", 0.25, 0.25, 0.1021], ["Ba", "2c", 0.25, 0.25, 0.3801], ["In", "2c", 0.25, 0.25, 0.7663], ["O", "2c", 0.25, 0.25, 0.9179], ["O", "4f", 0.75, 0.25, 0.2591], ["F", "2c", 0.25, 0.25, 0.5743]], "relaxed_in": "r²SCAN", "starting_structure": "a calculated one from the Materials Project"}, "ground_state": {"method": "r²SCAN", "program": "our DFT code", "energy_above_hull_meV_per_atom": 0, "magnetic_order": "none"}, "notes_on_the_results": {"notes": ["VASP then ran HSE06 on three of the defect's structures and on the perfect cell, with the atoms held. Those are the states that were stable in r²SCAN or might become so, and the hybrid hasn't tested any other charge. The valence-band top is the perfect cell's highest level, moved by r²SCAN's step from its k-point to the true top, and the gap of 3.6 eV is HSE06's by our DFT code.", "As the Fermi level rises through the gap, the defect's charge goes from 0 to −1. (0/−1) isn't settled: at a charge of 0, the study in r²SCAN, with self-interaction taken out, traps its hole, and the hybrid binds it less than that study does, and by under 0.6 eV if at all, on a structure from that study. It isn't known whether the defect can turn positive.", "Counting from the valence-band top, the study from r²SCAN's energies, in the same gap, has (0/−1) at 1.01 eV. That study's energy at a charge of 0 isn't plain r²SCAN's, whose self-interaction tends to spread a carrier. The trapped hole's energy is taken from its orbital, as calculated in the same structure without that carrier.", "At a charge of −1, it has 5 O at 2.45 to 2.55 Å and 1 F at 2.88 Å, where In had 5 O at 2.12 Å and 1 F at 2.67 Å, and lies 0.3 Å off the site, and 2 O atoms have moved 0.8 to 1.1 Å away from the defect's site.", "With self-interaction taken out, the study in r²SCAN traps a hole 1.01 eV from the valence-band top, at a charge of 0. Methods can differ by half an eV or more on such a carrier, even on one structure.", "These further numbers aren't settled. A state at a charge of 0 isn't counted, since a carrier is bound less than in r²SCAN with its self-interaction taken out. If it is counted, then by HSE06's own states, at 0 and −1, (0/−1) lies 0.51 eV above the valence-band top.", "No starting structure put a second hole into the first one's distortion, so a state with two may lie lower than any here, which would deepen its level or add one.", "HSE06 often makes so wide a gap too narrow, by a few tenths of an eV or, in the widest, by over 2 eV, so levels may lie further from one edge or both than is given, and one just inside the true gap may be missed."]}, "run_times": {"this_property": ["Our DFT code, r²SCAN single point (14 atoms, 36 k-points): 6 s on 4 vCPUs (AMD EPYC).", "Our DFT code, HSE06 single point with band energies (14 atoms, 36 k-points, bands at 1 k-point): 43 s on 16 vCPUs (AMD EPYC).", "Our DFT code, r²SCAN single point with band energies (14 atoms, 147 k-points, bands at 4 k-points): 11 s on 4 vCPUs (AMD EPYC).", "Our DFT code, r²SCAN DFPT Γ-point phonons, permittivity and Born charges with their ground state (14 atoms, 36 k-points, further k-points of its own for the field's response): 23 s on 16 vCPUs (AMD EPYC).", "pydefect, finite-size charge corrections, 23 runs: 2 to 7 s each on 4 vCPUs (AMD EPYC), summing to 83 s.", "Its runs, timed or not, include those on the perfect crystal, and the semilocal search for the defect's structures."]}}